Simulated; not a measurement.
{"formula": "RbNaS", "space_group": "P4/nmm", "property": "electronic permittivity and Born charges", "method": {"name": "HSE06 perturbation theory, with the ions held, on the structure from r²SCAN+rVV10", "program": "dft", "known_error": "In our tests of HSE06 on 19 crystals without moments, the electronic permittivity was typically 2% from the measured one, and at worst 35% too low."}, "notes": ["The indices and the reflectance, at normal incidence, hold well below the gap and above the vibrations, and the polarisability is by Clausius and Mossotti's relation. A single permittivity is a mean over directions, and the single index and the reflectance follow from the mean electronic permittivity. The principal indices are listed lowest first, and the birefringence is their spread.", "Tensors have x along a and y in the plane of a and b, and a Born tensor is that of the atom at its site's listed position, with a row for each direction of the field.", "The structure's stability wasn't tested in HSE06.", "The remaining notes are on the crystal's structure and ground state.", "The gap in r²SCAN+rVV10 is typically 20 to 30% too narrow, by our tests."], "caution": "Some of these results are doubtful; see the notes after them.", "structure": {"origin_choice": 2, "cell": {"a": 4.664, "c": 7.508}, "sites": [["Rb", "2c", 0.25, 0.25, 0.3509], ["Na", "2a", 0.75, 0.25, 0], ["S", "2c", 0.25, 0.25, 0.7943]], "relaxed_in": "r²SCAN+rVV10", "starting_structure": "a measured one from the Crystallography Open Database"}, "values": {"electronic_permittivity": 3.28, "refractive_index": 1.81, "principal_refractive_indices": [1.808, 1.808, 1.814], "birefringence": 0.005, "reflectance_below_the_gap": 0.083, "electronic_polarisability_Å3_per_formula_unit": 8.41, "electronic_permittivity_tensor": [[3.27, 0, 0], [0, 3.27, 0], [0, 0, 3.29]], "born_charges_e": [{"site": "Rb", "mean": 1.13, "tensor": [[1.11, 0, 0], [0, 1.11, 0], [0, 0, 1.18]]}, {"site": "Na", "mean": 0.93, "tensor": [[0.97, 0, 0], [0, 0.97, 0], [0, 0, 0.84]]}, {"site": "S", "mean": -2.06, "tensor": [[-2.08, 0, 0], [0, -2.08, 0], [0, 0, -2.02]]}]}, "ground_state": {"method": "r²SCAN+rVV10", "program": "dft", "energy_above_hull_meV_per_atom": 0, "magnetic_order": "none"}, "notes_on_the_results": {"notes": ["Those differ slightly, which adds to the error of any difference between the runs, and can by itself fail a check.", "The field's k-mesh was a little too coarse. So HSE06's response is corrected by two thirds of the change that r²SCAN shows from that mesh to a converged one, since HSE06's electronic permittivity changed by about that share in our tests. Uncorrected, the mean electronic permittivity is 3.22.", "The remaining notes are on the crystal's structure and ground state.", "Learned potentials relaxed some other structures of this formula and put them higher, and DFT didn't calculate them, so one may still be lower."]}, "run_times": {"this_property": ["HSE06 single point (6 atoms, 16 k-points): 3 s on 16 vCPUs (AMD EPYC).", "HSE06 DFPT permittivity and Born charges with their ground state (6 atoms, 16 k-points): 52 s on 16 vCPUs (AMD EPYC).", "r²SCAN DFPT permittivity and Born charges with their ground state (6 atoms, 16 k-points): 24 s on 4 vCPUs (Intel Xeon).", "r²SCAN DFPT permittivity and Born charges with their ground state (6 atoms, 75 k-points, further k-points of its own for the field's response): 13 s on 4 vCPUs (AMD EPYC).", "Together these used 17 vCPU-minutes."]}}